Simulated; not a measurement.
{"formula": "Ba4MgSi2N6", "space_group": "Fddd", "property": "self-trapping of a carrier as a small polaron", "of": {"carrier": "hole"}, "method": {"name": "r²SCAN supercell at one k-point, searched from several distortions in PBEsol, with the carrier's self-interaction avoided by taking its energy from an orbital of the distorted, neutral cell and its forces from a run with a twentieth of it, and corrected for the cell's size", "program": "VASP 6.6.1, with our DFT code for the permittivities, and pydefect 0.10.1 for the correction", "known_error": "In 34 cases in oxides and halides, of which only three were free holes, it agreed with measurement on whether a carrier traps itself."}, "notes": ["The remaining notes are on the crystal's structure and ground state.", "The gap in r²SCAN is typically 20 to 30% too narrow, by our tests."], "caution": "Some of these results are doubtful; see the notes after them.", "structure": {"origin_choice": 2, "cell": {"a": 7.89, "b": 11.363, "c": 20.414}, "sites": [["Ba", "16g", 0.125, 0.125, 0.2938], ["Ba", "16g", 0.125, 0.125, 0.4749], ["Mg", "8a", 0.125, 0.125, 0.125], ["Si", "16e", 0.4671, 0.125, 0.125], ["N", "16f", 0.125, 0.5099, 0.125], ["N", "32h", 0.0855, 0.3705, 0.4431]], "relaxed_in": "r²SCAN", "starting_structure": "a calculated one from the Materials Project"}, "values": {"trapping_energy_eV": null}, "ground_state": {"method": "r²SCAN", "program": "our DFT code", "energy_above_hull_meV_per_atom": 0, "magnetic_order": "none"}, "notes_on_the_results": {"notes": ["The supercell has 78 atoms, and its images lie 11.4 Å apart. In that cell, at one mean-value k-point, away from Γ, VASP relaxed two starting distortions with PBEsol, and then with r²SCAN the two lowest that stayed localised. In r²SCAN, at that k-point, the undistorted cell's highest filled orbital is 92% on N and 7% on Ba, counting only what lies within spheres about the atoms. The hole's level is the energy of the highest filled orbital of the distorted, neutral cell.", "The numbers below aren't settled, and the hole may not be trapped at all, since it is spread over many atoms, and bound only by the correction for the cell's size.", "The hole may trap itself, but gains only 0.11 eV over a free one at the valence-band top, which is within this method's error. Its level lies 0.48 eV above that edge, and the distortion costs 0.37 eV of that. In this small cell the hole is on the verge of spreading out, so these numbers are for the lowest-energy structure in which it stayed localised. The true polaron may be a little wider, with a slightly different energy, and its level's depth is less certain than usual.", "17% of its orbital is on one N, with 46% in all on four more N nearby. The first N's 2 bonds to Si, of 1.81 Å, hardly change, and its 6 bonds to Ba, of 2.99 to 3.34 Å, lengthen by 0.04 Å.", "These energies already include pydefect's correction for the cell's small size, mostly for the ions' polarisation beyond it. It lowers the hole's energy by 0.21 eV and deepens its level by 0.44 eV, but those parts depend on the supercell, and only the totals belong to the crystal. The correction uses a high-frequency permittivity of 5.2 to 5.6 by axis, and a static permittivity of 19 to 26 by axis.", "The other starting structure left the hole on and around one N (one with 4 Ba, 1 Mg and 1 Si neighbours), 0.19 eV higher.", "Hopping barrier: not settled, since at a hop's midpoint the carrier spreads too far for this cell to show whether it is still bound."]}, "run_times": {"this_property": ["Our DFT code, r²SCAN single point (26 atoms, 24 k-points): 19 s on 4 vCPUs (AMD EPYC).", "Our DFT code, r²SCAN DFPT Γ-point phonons, permittivity and Born charges with their ground state (26 atoms, 45 k-points, further k-points of its own for the field's response): 74 s on 16 vCPUs (AMD EPYC).", "pydefect, finite-size charge corrections, 4 runs: 3 to 7 s each on 4 vCPUs (AMD EPYC), summing to 16 s."]}}